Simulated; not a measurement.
{"formula": "Pd3Au2Sn", "space_group": "Cmmm", "property": "Mössbauer parameters", "of": {"nucleus": "197Au"}, "method": {"name": "r²SCAN", "program": "dft", "known_error": "Those of linear gold(I) were 11 to 38% too small, and those of square-planar gold(III) up to 1.9 mm/s off, most of all where the measured one is near zero."}, "notes": ["Spin–orbit coupling is left out, which can move the gradients at and beside Au and Sn. In our tests it moved some heavy elements' by next to nothing, and Bi's in Bi₂Se₃ by over half.", "Where the asymmetry is near 1, the signs and Vzz's axis say little."], "caution": "Some of these results are doubtful; see the notes after them.", "structure": {"cell": {"a": 4.72, "b": 14.2, "c": 5.972}, "sites": [["Pd", "4k", 0, 0, 0.2516], ["Pd", "8n", 0, 0.3272, 0.2609], ["Au", "2b", 0.5, 0, 0], ["Au", "2c", 0.5, 0, 0.5], ["Au", "4i", 0, 0.1643, 0], ["Sn", "4j", 0, 0.1592, 0.5]], "relaxed_in": "r²SCAN", "starting_structure": "a calculated one from the Alexandria database"}, "values": {"sites": {"Au1": {"isomer_shift_mm_per_s": null, "quadrupole_splitting_mm_per_s": 0.72, "Vzz_1e21_V_per_m2": 6.74, "asymmetry": 0.17, "Vzz_axis": "along b"}, "Au2": {"isomer_shift_mm_per_s": null, "quadrupole_splitting_mm_per_s": 0.5, "Vzz_1e21_V_per_m2": 4.06, "asymmetry": 0.99}, "Au3": {"isomer_shift_mm_per_s": null, "quadrupole_splitting_mm_per_s": -0.6, "Vzz_1e21_V_per_m2": -5.07, "asymmetry": 0.84, "Vzz_axis": "along b"}}}, "ground_state": {"method": "r²SCAN", "program": "dft", "energy_above_hull_meV_per_atom": 32, "magnetic_order": "none"}, "notes_on_the_results": {"notes": ["The parameters are for atoms at rest. Velocities are for the γ ray of 77.3 keV. The splitting has the sign of eQVzz, for the ground level's tabulated quadrupole moment Q of +547 mb (Stone, IAEA, INDC(NDS)-0833, 2021). A site's number counts its element's sites in the structure's order.", "At Au1 the isomer shift comes out as +0.36 mm/s.", "At Au2 the isomer shift comes out as −0.22 mm/s.", "At Au2, a coarser mesh of k-points changes the quadrupole splitting by 0.03 mm/s.", "At Au2 the asymmetry is so near 1 that the quadrupole splitting and Vzz have no sign.", "At Au3 the isomer shift comes out as +0.84 mm/s.", "At Au3, a coarser mesh of k-points changes the quadrupole splitting by 0.04 mm/s.", "By Löwdin's projections in the DFT code, Au1's d orbitals hold 9.78 electrons, and dxy + dx²−y² − (dxz + dyz)/2 − dz² is −0.01, with z along the axis of Vzz; Au2's d orbitals hold 9.74 electrons, and dxy + dx²−y² − (dxz + dyz)/2 − dz² is −0.03, with z along the axis of Vzz; Au3's d orbitals hold 9.74 electrons, and dxy + dx²−y² − (dxz + dyz)/2 − dz² is −0.02, with z along the axis of Vzz. These counts move charge from anions to cations, so they compare only between sites with like neighbours, and to about 0.03 electron. A positive imbalance makes Vzz more positive, but uneven p orbitals, which aren't counted, often outweigh it.", "The isomer shift is against a source in Pt, from the density at the nucleus by a straight line that is fitted to the measured shifts of 12 sites. It misses those by nearly a fifth of their range, so the shift isn't given as a value."]}, "run_times": {"this_property": ["r²SCAN single point with electric field gradients (12 atoms, 1,050 k-points): 2.1 min on 4 vCPUs (Intel Xeon).", "r²SCAN single point with electric field gradients on a coarser k-mesh as a check (12 atoms, 480 k-points): 67 s on 4 vCPUs (Intel Xeon).", "r²SCAN single point (12 atoms, 480 k-points): 16 s on 16 vCPUs (AMD EPYC).", "Together these used 17 vCPU-minutes."]}}